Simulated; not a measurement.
{"formula": "SrZr(PO4)2", "space_group": "P-1", "property": "point defect", "of": {"defect": "Nb on Zr's site"}, "method": {"name": "HSE06 supercell at one k-point, with the atoms held where r²SCAN left them after a search in PBEsol, and corrected for its size", "program": "VASP 6.6.1, with our DFT code for the band gap and the permittivities, and pydefect 0.10.1 for the correction"}, "notes": ["Charges from +1 to −1 were calculated, in a supercell of 96 atoms whose images lie 10.8 Å apart. There, at one mean-value k-point, away from Γ, VASP relaxed twelve defect structures with PBEsol, and then, with r²SCAN, the best at each charge that the defect held. A relaxation stops, often at its first step in the second functional, once it is predicted to gain under 4 meV more in the first or 8 meV in the second, and that gain is counted. One that runs out of steps may have up to 50 meV left. The size correction (after Kumagai and Oba) uses a static permittivity of 8.6 to 11.8 by axis.", "Where Nb has a partly filled d or f shell, its levels are less sure, since its structures and spins come from semilocal functionals, and a hybrid too can misplace such a shell.", "Each charge's spin was chosen at a k-point that splits degenerate levels, and in PBEsol unless another came close there, so a higher one may be the true one. Only the nearest neighbours are listed, so longer bonds may be left out.", "The remaining notes are on the crystal's structure and ground state.", "The gap in r²SCAN is typically 20 to 30% too narrow, by our tests."], "caution": "Some of these results are doubtful; see the notes after them.", "values": {"host_band_gap_eV": 6.1, "stable_charges": [1, 0, -1], "transition_levels": [{"charges": "+1/0", "above_valence_band_eV": 3.17, "below_conduction_band_eV": 2.92}, {"charges": "0/-1", "above_valence_band_eV": 4.61, "below_conduction_band_eV": 1.49}]}, "structure": {"cell": {"a": 5.143, "b": 7.753, "c": 7.911, "alpha": 92.6, "beta": 95.97, "gamma": 90.35}, "sites": [["Sr", "2i", 0.1988, 0.0241, 0.2705], ["Zr", "2i", 0.1614, 0.5268, 0.2224], ["P", "2i", 0.2847, 0.2492, 0.872], ["P", "2i", 0.2995, 0.7098, 0.6251], ["O", "2i", 0.0617, 0.6858, 0.7281], ["O", "2i", 0.0878, 0.2574, 0.7091], ["O", "2i", 0.192, 0.4175, 0.9663], ["O", "2i", 0.2387, 0.0872, 0.961], ["O", "2i", 0.2697, 0.5803, 0.4732], ["O", "2i", 0.3105, 0.8971, 0.5778], ["O", "2i", 0.4301, 0.7266, 0.1679], ["O", "2i", 0.4518, 0.3335, 0.2594]], "relaxed_in": "r²SCAN", "starting_structure": "a calculated one from the Materials Project"}, "ground_state": {"method": "r²SCAN", "program": "our DFT code", "energy_above_hull_meV_per_atom": 5, "magnetic_order": "none"}, "notes_on_the_results": {"notes": ["VASP then ran HSE06 on three of the defect's structures and on the perfect cell, with the atoms held. Those are the states that were stable in r²SCAN or might become so, with any other spin that lay lowest in PBEsol but that neither of the two could hold, and the hybrid hasn't tested any other charge. The valence-band top is the perfect cell's highest level, moved by r²SCAN's step from its k-point to the true top, and the gap of 6.1 eV is HSE06's by our DFT code.", "As the Fermi level rises through the gap, the defect's charge goes from +1 to 0, then −1. (+1/0) lies 3.17 eV above the valence-band top and 2.92 eV below the conduction-band bottom. (0/−1) lies 4.61 eV above the valence-band top and 1.49 eV below the conduction-band bottom.", "Counting from the valence-band top, the study from r²SCAN's energies, in the same gap, has (+1/0) at 3.40 eV; (0/−1) at 4.69 eV.", "At a charge of +1, it has 7 O at 1.96 to 2.22 Å, where Zr had 7 O at 2.03 to 2.29 Å. At a charge of 0, with one unpaired electron and 93% of the atoms' spin on one Nb, it has 7 O at 1.96 to 2.25 Å, where Zr had 7 O at 2.03 to 2.29 Å. At a charge of −1, with two unpaired electrons and 97% of the atoms' spin on one Nb, it has 7 O at 2.07 to 2.33 Å, where Zr had 7 O at 2.03 to 2.29 Å.", "HSE06 often makes so wide a gap too narrow, by a few tenths of an eV or, in the widest, by over 2 eV, so levels may lie further from one edge or both than is given, and one just inside the true gap may be missed."], "on_the_method": {"known_error": "Twenty donors' levels were 0.13 eV from measured ones on average, but the eight deeper than 0.1 eV were 0.3 off and the worst 1.2."}}, "run_times": {"this_property": ["Our DFT code, r²SCAN single point (24 atoms, 36 k-points): 18 s on 4 vCPUs (Intel Xeon).", "Our DFT code, HSE06 single point with band energies (24 atoms, 16 k-points, bands at 2 k-points): 95 s on 16 vCPUs (AMD EPYC).", "Our DFT code, r²SCAN single point with band energies (24 atoms, 64 k-points, bands at 4 k-points): 11 s on 16 vCPUs (AMD EPYC).", "Our DFT code, r²SCAN DFPT Γ-point phonons, permittivity and Born charges with their ground state (24 atoms, 36 k-points, further k-points of its own for the field's response): 63 s on 16 vCPUs (AMD EPYC).", "pydefect, finite-size charge corrections, 13 runs: 2 to 3 s each on 4 vCPUs (AMD EPYC), summing to 28 s.", "Its runs, timed or not, include those on the perfect crystal, and the semilocal search for the defect's structures."]}}